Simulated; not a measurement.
{"formula": "Ca4Ag2Au", "space_group": "R-3m", "property": "Bader charges", "method": {"name": "r²SCAN, with Bader's analysis of the density", "program": "our DFT code", "known_error": "In our tests on over 100 crystals, our DFT code's and VASP's mean charges of an element differed by 0.01 e in the median, and by about 0.3 e at most, in perchlorates, where our DFT code's match a calculation with all the electrons."}, "notes": ["A Bader charge is not an oxidation state: in a salt it's usually smaller, and in an alloy it also counts how the atoms share the space.", "Our own script averages the atoms' charges, and gives any maximum of the density on a bond between two like atoms of a non-metal or metalloid to those atoms.", "Electrons between the atoms, as in an electride, count as an atom's unless the density has a maximum there.", "The values leave out spin–orbit coupling."], "values": {"mean_charges_e": {"Ca": 1.31, "Ag": -1.74, "Au": -1.74}, "mean_basin_volumes_Å3": {"Ca": 16.7, "Ag": 45.4, "Au": 36.7}}, "structure": {"cell": {"a": 5.157, "c": 25.332}, "sites": [["Ca", "6c", 0, 0, 0.1235], ["Ca", "6c", 0, 0, 0.3733], ["Ag", "6c", 0, 0, 0.2499], ["Au", "3a", 0, 0, 0]], "relaxed_in": "r²SCAN", "starting_structure": "a calculated one from the Alexandria database"}, "ground_state": {"method": "r²SCAN", "program": "our DFT code", "energy_above_hull_meV_per_atom": 84, "magnetic_order": "none"}, "run_times": {"this_property": ["Our DFT code, r²SCAN single point with Bader charges (7 atoms, 500 k-points): 17 s on 4 vCPUs (Intel Xeon)."]}}